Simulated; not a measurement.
{"formula": "BaYPdSe3", "space_group": "P2_1/m", "property": "band gap", "method": {"name": "HSE06, without phonons or spin–orbit coupling", "program": "dft", "known_error": "In our tests HSE06 closed several narrow gaps, of up to 0.3 eV, and an optical one of 0.75 eV. A zero can also be false where the real crystal has a lower symmetry."}, "notes": ["The calculation keeps the crystal's symmetry, so it could miss a gap that needs orbitals or charges to order, or atoms to pair."], "structure": {"cell": {"a": 8.615, "b": 4.211, "c": 9.364, "beta": 105.82}, "sites": [["Ba", "2e", 0.1952, 0.25, 0.2398], ["Y", "2e", 0.6812, 0.25, 0.157], ["Pd", "2e", 0.0934, 0.25, 0.5698], ["Se", "2e", 0.1066, 0.25, 0.8718], ["Se", "2e", 0.5486, 0.25, 0.8378], ["Se", "2e", 0.7761, 0.25, 0.4742]], "relaxed_in": "r²SCAN+rVV10", "starting_structure": "a calculated one from the Alexandria database"}, "values": {"band_gap_eV": 0.0}, "ground_state": {"method": "r²SCAN+rVV10", "program": "dft", "energy_above_hull_meV_per_atom": 54, "band_gap_eV": 0.0, "magnetic_order": "none"}, "run_times": {"this_property": ["HSE06 single point with band energies (12 atoms, 48 k-points, bands at 9 k-points): 76 s on 16 vCPUs (Intel Xeon).", "HSE06 single point (12 atoms, 48 k-points): 29 s on 16 vCPUs (Intel Xeon).", "Together these used 28 vCPU-minutes."]}}